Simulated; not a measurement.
{"formula": "BaO", "space_group": "P6_3/mmc", "property": "band gap under pressure", "method": {"name": "r²SCAN, from cells of slightly less and more volume with the shape and atoms relaxed, at 0 K", "program": "dft", "known_error": "In our tests of r²SCAN on nine mostly stiff crystals without moments, the gap's dE/d ln V was on average 1.0 eV from the measured one and its dE/dP 7 meV per GPa, though a soft crystal's error per GPa can be many times that."}, "notes": ["The remaining notes are on the crystal's structure and ground state.", "A real form can lie above another if it is made at high pressure or temperature. DFT can also misrank two forms, as r²SCAN puts rutile above anatase, and hcp Co above bcc.", "The gap in r²SCAN is typically 20 to 30% too narrow, by our tests."], "caution": "Some of these results are doubtful; see the notes after them.", "values": {"gap_slope_with_pressure_meV_per_GPa": 10.4, "gap_slope_with_log_volume_eV": -0.77, "least_direct_gap_slope_with_log_volume_eV": 0.18, "hydrostatic_bulk_modulus_GPa": 74.4}, "measured": ["Measured on BaO (Fm-3m): bulk modulus 74.06 GPa (298 K, isothermal).", "Measured on BaO (Fm-3m): bulk modulus 72 GPa (powder)."], "structure": {"cell": {"a": 3.787, "c": 6.617}, "sites": [["Ba", "2c", "1/3", "2/3", 0.25], ["O", "2a", 0, 0, 0]], "relaxed_in": "r²SCAN", "starting_structure": "a calculated one from the Materials Project"}, "ground_state": {"method": "r²SCAN", "program": "dft", "energy_above_hull_meV_per_atom": 15, "band_gap_eV": 2.9, "magnetic_order": "none"}, "notes_on_the_results": {"notes": ["With 2% less and more volume (steps of 0.02 in ln V), and the shape and atoms relaxed, the pressure changes by +1.55 and −1.42 GPa, which is a bulk modulus of 74.4 GPa. Each 1% of volume changes a by 0.36% and c by 0.28%.", "The r²SCAN gap changes by +15 meV when squeezed and by −16 meV when stretched, so dE/d ln V is −0.77 eV and dE/dP is 10.4 meV per GPa.", "The least direct gap changes by −5 meV when squeezed and by +2 meV when stretched, so its dE/d ln V is 0.18 eV and its dE/dP is −2.4 meV per GPa. The two sides differ, so that slope is rough.", "A slope of under 1 eV in the volume is within the method's error, so even its sign is unsure.", "The remaining notes are on the crystal's structure and ground state.", "The crystal lies 15 meV per atom above another structure of this formula, a measured one (COD 9008599) in space group Fm-3m."]}, "run_times": {"this_property": ["r²SCAN relaxation in a fixed cell, 5 runs (4 atoms, 600 k-points, 1 step): 5 to 6 s each on 4 vCPUs, summing to 27 s.", "r²SCAN single point with band energies, 3 runs (4 atoms, 144 k-points, bands at 48 k-points): 3 to 4 s each on 4 vCPUs (AMD EPYC), summing to 10 s.", "Together these used 2.5 vCPU-minutes."]}}